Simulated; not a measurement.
{"formula": "C16H11N2OP", "space_group": "P-1", "property": "Bader charges", "method": {"name": "r²SCAN+rVV10, with Bader's analysis of the density", "program": "our DFT code", "known_error": "In our tests on over 100 crystals, our DFT code's and VASP's mean charges of an element differed by 0.01 e in the median, and by about 0.3 e at most, in perchlorates, where our DFT code's match a calculation with all the electrons."}, "notes": ["Sites are numbered by element in the order of the structure's list, and are given only where an element's atoms differ by 0.05 e or more.", "A Bader charge is not an oxidation state: in a salt it's usually smaller, and in an alloy it also counts how the atoms share the space.", "Our own script averages the atoms' charges, and gives any maximum of the density on a bond between two like atoms of a non-metal or metalloid to those atoms.", "The remaining notes are on the crystal's structure and ground state.", "In a crystal of molecules, the gap in r²SCAN+rVV10 was typically 35 to 45% narrower than by G₀W₀ in our tests."], "values": {"mean_charges_e": {"C": -0.01, "H": 0.09, "P": 3.23, "O": -1.51, "N": -1.27}, "charges_of_unlike_sites_e": {"C1": 0.55, "C2": -0.03, "C3": -0.02, "C4": -0.02, "C5": 0.55, "C6": -0.03, "C7": -0.03, "C8": -0.06, "C9": -0.68, "C10": -0.02, "C11": -0.04, "C12": -0.02, "C13": -0.73, "C14": 0.57, "C15": 0.57, "C16": -0.68, "H1": 0.08, "H2": 0.06, "H3": 0.05, "H4": 0.12, "H5": 0.12, "H6": 0.08, "H7": 0.09, "H8": 0.1, "H9": 0.09, "H10": 0.08, "H11": 0.07}, "mean_basin_volumes_Å3": {"C": 11.0, "H": 6.4, "P": 5.1, "O": 21.0, "N": 16.5}}, "structure": {"cell": {"a": 7.412, "b": 9.492, "c": 9.884, "alpha": 88.56, "beta": 72.66, "gamma": 68.55}, "sites": [["C", "2i", 0.0021, 0.2005, 0.0414], ["C", "2i", 0.0861, 0.6764, 0.0286], ["C", "2i", 0.1302, 0.1402, 0.5274], ["C", "2i", 0.1449, 0.2775, 0.4848], ["C", "2i", 0.1856, 0.6716, 0.7374], ["C", "2i", 0.2295, 0.5448, 0.9459], ["C", "2i", 0.2231, 0.0655, 0.6258], ["C", "2i", 0.2526, 0.3408, 0.5398], ["C", "2i", 0.2791, 0.542, 0.7972], ["C", "2i", 0.3374, 0.3727, 0.1341], ["C", "2i", 0.3292, 0.1292, 0.6834], ["C", "2i", 0.3451, 0.4029, 0.995], ["C", "2i", 0.3439, 0.267, 0.6407], ["C", "2i", 0.3978, 0.848, 0.0835], ["C", "2i", 0.4659, 0.2303, 0.1551], ["C", "2i", 0.4807, 0.2901, 0.8838], ["H", "2i", 0.0436, 0.6856, 0.1438], ["H", "2i", 0.0435, 0.0939, 0.4838], ["H", "2i", 0.0707, 0.3353, 0.4088], ["H", "2i", 0.117, 0.0956, 0.9809], ["H", "2i", 0.2256, 0.6751, 0.6225], ["H", "2i", 0.208, 0.9601, 0.6613], ["H", "2i", 0.24, 0.4569, 0.2237], ["H", "2i", 0.2664, 0.4466, 0.5037], ["H", "2i", 0.2884, 0.9381, 0.1658], ["H", "2i", 0.3951, 0.073, 0.7639], ["H", "2i", 0.4658, 0.2024, 0.2623], ["P", "2i", 0.471, 0.3598, 0.7133], ["O", "2i", 0.336, 0.6381, 0.3883], ["N", "2i", 0.0454, 0.7987, 0.8168], ["N", "2i", 0.4057, 0.8779, 0.9493]], "relaxed_in": "r²SCAN+rVV10", "starting_structure": "a measured one from the Crystallography Open Database"}, "ground_state": {"method": "r²SCAN+rVV10", "program": "our DFT code", "energy_above_hull_meV_per_atom": 241, "magnetic_order": "none"}, "notes_on_the_results": {"notes": ["The remaining notes are on the crystal's structure and ground state.", "Its volume ends 6% smaller than in the measured structure from which it began. The calculation leaves out thermal and zero-point expansion."]}, "run_times": {"this_property": ["Our DFT code, r²SCAN+rVV10 single point with Bader charges (62 atoms, 75 k-points): 60 s on 16 vCPUs (Intel Xeon)."]}}